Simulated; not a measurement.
{"material": "amorphous Si₆₁N₂₃C₁₁O₅ at 2.734 g/cm³", "family": "covalent amorphous films", "design": {"base": "Si", "second": "C", "second_percent": 11, "third": "O", "third_percent": 5, "fourth": "N", "fourth_percent": 23, "packing": 104}, "nominal_atomic_percent": {"C": 11.0, "N": 23.0, "O": 5.0, "Si": 61.0}, "method": "One cell of this glass, which learned potentials quenched from the melt and DFT then relaxed. One cell's values scatter about the glass's. Springs hindered gas molecules from forming while it was hot, and O from bonding to C or H. The density is an input. So fast a quench leaves far more dangling bonds than a real film has, and the composition may really crystallise or unmix. VASP then calculated the cells in r²SCAN+rVV10 at one k-point, without spin. A cell counts as relaxed if no force is over 0.15 eV/Å. A learned potential proposes how the ions follow a strain or a field, and directions in which it slides are pinned. That can leave one cell's modulus a fifth too high. The moduli are Voigt's averages, an upper bound. Neighbours are counted within 0.4 Å of the sum of their covalent radii but not across four-membered rings, and their means are over the atoms other than hydrogen. The mean bond length averages each kind of bond's median, and leaves out bonds to hydrogen. The formation energy is from the elements' crystals and molecules, whose runs had their own cutoff and k-meshes, with no correction. The electrons' responses are plain r²SCAN's. The spectrum is of independent electrons on a finer mesh, with the empty bands raised by HSE06's shift. The index is at 633 nm, from ε∞ in a finite field, with that spectrum's dispersion. A defect's absorption can pull a cell's index below √ε∞.", "check_against_measurements": {"summary": "Against measurements on deposited films, at their measured densities, this method's mean error, and its root-mean-square error in a change, were: Young's modulus 15% high and 31% (9 cases, and 4 with no value); index 31% high and 76% (10 cases, and 7 with no value); dielectric constant κ 4% low and 23% (13 cases, and 1 with no value). Over amorphous materials of all sorts, they were 1% high and 2% for 50 bond lengths, and 1% high and 13% for 53 coordination numbers. The index did no better than predicting no change. No formation energy or thermal conductivity was compared.", "properties": {"Young's modulus": {"bar": "missed, with an error in a change of 31%, against a bar of 22% and 143% for predicting no change", "least_change_taken_as_resolved": "37%"}, "dielectric constant κ": {"bar": "missed, with an error in a change of 23%, against a bar of 15% and 40% for predicting no change", "least_change_taken_as_resolved": "27%"}, "mean bond length": {"bar": "missed, with an error in a change of 2.7% among films, against a bar of 2% and 22% for predicting no change", "least_change_taken_as_resolved": "4%"}, "mean coordination number": {"bar": "missed, with an error in a change of 13% (15% among films), against a bar of 10% and 69% for predicting no change", "least_change_taken_as_resolved": "17%"}}, "failed": {"refractive index": "an error in a change of 76%, against a bar of 3.5% and 18% for predicting no change"}}, "atoms_in_the_cell": {"C": 11, "N": 22, "O": 5, "Si": 60}, "density_g_per_cm3": 2.734, "youngs_modulus_gpa": 169.639, "mean_coordination": 3.612, "mean_bond_length_angstrom": 1.978, "formation_energy_ev_per_atom": -0.418, "pressure_gpa": -0.919, "bulk_modulus_gpa": 108.67, "shear_modulus_gpa": 68.412, "hse06_gap_between_levels_at_gamma_ev": 0.795, "failures": ["It gave no response to a field. Its ε∞ was very uneven or far too large, as a level in the gap can make it, and is left out."], "structure_from_the_learned_potential": {"cubic_cell_side_angstrom": 11.023, "positions_angstrom": {"C": [[9.255, 0.593, 4.301], [7.646, 5.75, 0.939], [10.062, 4.949, 2.592], [7.85, 9.278, 5.674], [2.359, 9.002, 8.05], [0.47, 9.835, 3.093], [10.743, 9.671, 9.428], [7.177, 0.702, 0.496], [5.495, 2.969, 8.02], [10.249, 7.672, 1.073], [10.853, 9.548, 6.091]], "N": [[8.699, 7.427, 9.492], [6.658, 7.36, 7.485], [1.914, 0.336, 5.238], [3.319, 5.772, 4.486], [2.837, 2.454, 9.56], [8.401, 9.49, 2.658], [5.004, 6.398, 0.311], [3.308, 3.318, 6.926], [8.02, 10.198, 8.656], [3.883, 0.577, 7.755], [5.539, 4.586, 5.421], [3.861, 1.028, 3.091], [4.71, 1.502, 5.373], [4.044, 6.901, 6.845], [9.76, 7.545, 4.144], [10.055, 5.268, 10.98], [0.236, 2.033, 2.694], [2.375, 8.434, 5.135], [6.725, 0.728, 6.895], [4.923, 9.486, 6.357], [2.524, 3.06, 4.425], [2.05, 0.976, 0.825]], "O": [[8.431, 9.404, 0.052], [9.317, 7.247, 6.915], [5.759, 7.283, 4.93], [6.314, 10.728, 3.916], [9.803, 0.271, 1.424]], "Si": [[2.754, 3.879, 1.264], [1.237, 9.758, 4.83], [3.792, 2.234, 8.194], [2.986, 4.203, 9.915], [9.966, 8.589, 2.727], [10.435, 3.357, 3.441], [3.4, 8.508, 6.558], [0.041, 0.563, 9.125], [2.082, 7.604, 9.423], [0.092, 6.012, 1.393], [5.701, 4.405, 3.592], [7.892, 10.298, 4.11], [10.439, 4.42, 9.426], [8.987, 9.152, 9.559], [1.927, 6.815, 4.486], [8.728, 2.425, 4.588], [5.1, 0.195, 6.601], [4.725, 7.155, 1.867], [5.242, 4.532, 9.018], [0.951, 2.347, 1.137], [5.132, 9.731, 9.99], [7.265, 2.646, 0.739], [2.076, 0.976, 10.115], [3.277, 10.42, 8.905], [3.358, 4.325, 3.477], [10.53, 0.459, 2.906], [7.04, 2.045, 8.152], [3.578, 1.621, 1.465], [6.99, 2.662, 3.063], [8.933, 4.377, 1.121], [2.191, 7.007, 2.111], [0.716, 5.385, 6.191], [4.186, 9.375, 1.364], [0.54, 8.667, 10.886], [5.187, 6.675, 8.15], [9.969, 0.286, 6.011], [1.352, 5.48, 8.588], [0.924, 1.213, 6.571], [7.006, 0.246, 9.668], [4.679, 6.112, 5.434], [4.376, 7.491, 10.148], [6.299, 8.364, 6.082], [1.776, 9.327, 1.703], [8.964, 6.75, 0.038], [10.305, 2.314, 10.407], [8.031, 10.65, 7.007], [8.381, 10.516, 1.223], [8.176, 6.682, 7.99], [9.516, 4.482, 5.807], [6.144, 5.064, 0.06], [9.479, 8.321, 5.696], [5.323, 0.275, 0.712], [5.48, 1.103, 3.75], [8.552, 4.295, 7.966], [4.896, 3.247, 6.273], [3.042, 1.429, 4.519], [1.842, 3.404, 6.025], [6.876, 6.242, 2.659], [0.627, 9.6, 7.778], [9.006, 5.948, 3.887]]}}, "structure_relaxed_by_dft": {"cubic_cell_side_angstrom": 11.023, "positions_angstrom": {"C": [[9.192, 0.542, 4.26], [7.613, 5.783, 0.916], [9.984, 4.909, 2.554], [7.849, 9.254, 5.641], [2.383, 9.008, 8.067], [0.435, 9.862, 3.114], [10.779, 9.652, 9.42], [7.133, 0.735, 0.461], [5.532, 2.967, 8.008], [10.27, 7.666, 1.07], [10.856, 9.575, 6.1]], "N": [[8.723, 7.417, 9.473], [6.671, 7.326, 7.482], [1.89, 0.379, 5.31], [3.342, 5.793, 4.475], [2.884, 2.403, 9.578], [8.367, 9.477, 2.602], [4.937, 6.33, 0.355], [3.317, 3.294, 6.934], [8.098, 10.185, 8.6], [3.88, 0.565, 7.735], [5.531, 4.571, 5.405], [3.773, 0.957, 3.11], [4.703, 1.499, 5.368], [4.054, 6.911, 6.854], [9.771, 7.555, 4.121], [10.027, 5.261, 10.959], [0.177, 2.054, 2.761], [2.395, 8.482, 5.137], [6.736, 0.714, 6.876], [4.947, 9.477, 6.357], [2.529, 3.096, 4.433], [1.992, 0.967, 0.824]], "O": [[8.453, 9.425, 0.013], [9.337, 7.274, 6.9], [5.773, 7.257, 4.931], [6.255, 10.668, 3.899], [9.799, 0.269, 1.396]], "Si": [[2.682, 3.847, 1.289], [1.228, 9.79, 4.842], [3.824, 2.214, 8.193], [3.009, 4.148, 9.947], [9.951, 8.606, 2.706], [10.362, 3.383, 3.608], [3.421, 8.522, 6.567], [0.09, 0.582, 9.109], [2.157, 7.628, 9.495], [0.069, 5.942, 1.393], [5.713, 4.376, 3.59], [7.851, 10.253, 4.066], [10.464, 4.39, 9.416], [9.018, 9.14, 9.534], [1.949, 6.847, 4.54], [8.529, 2.35, 4.595], [5.112, 0.186, 6.6], [4.688, 7.146, 1.921], [5.24, 4.537, 8.986], [0.857, 2.324, 1.165], [5.272, 9.772, 9.918], [7.233, 2.674, 0.785], [2.101, 0.916, 10.115], [3.347, 10.413, 8.923], [3.37, 4.342, 3.466], [10.475, 0.473, 2.908], [7.124, 2.089, 8.065], [3.542, 1.557, 1.471], [6.88, 2.565, 3.038], [8.87, 4.391, 1.11], [2.177, 7.023, 2.126], [0.836, 5.514, 6.327], [4.097, 9.316, 1.473], [0.574, 8.667, 10.923], [5.187, 6.695, 8.188], [9.923, 0.314, 5.958], [1.41, 5.515, 8.702], [0.854, 1.3, 6.52], [7.063, 0.276, 9.574], [4.687, 6.106, 5.455], [4.411, 7.556, 10.234], [6.316, 8.339, 6.081], [1.75, 9.366, 1.767], [8.96, 6.761, 0.034], [10.224, 2.311, 10.396], [8.03, 10.616, 6.957], [8.36, 10.536, 1.184], [8.215, 6.665, 7.965], [9.809, 4.518, 5.722], [6.144, 5.06, 0.029], [9.494, 8.335, 5.672], [5.284, 0.156, 0.692], [5.41, 1.04, 3.734], [8.689, 4.273, 7.812], [4.914, 3.233, 6.271], [3.015, 1.451, 4.545], [1.863, 3.48, 6.029], [6.867, 6.25, 2.667], [0.628, 9.514, 7.785], [9.035, 5.94, 3.871]]}}, "run_times": ["melt and quenches on learned NEPs in LAMMPS, and an anneal on PET-MAD-S 1.6, 6 runs (98 to 102 atoms): 3,389 to 4,052 s each on 4 vCPUs (AMD EPYC, Intel Xeon).", "r²SCAN+rVV10 relaxation in VASP, 6 runs (98 to 102 atoms): 332 to 1,114 s each on 16 vCPUs (AMD EPYC, Intel Xeon).", "r²SCAN response to a field in VASP, with no result: 4,685 s on 16 vCPUs (AMD EPYC).", "r²SCAN+rVV10 elastic constants in VASP, 6 runs (98 to 102 atoms): 531 to 1,127 s each on 16 vCPUs (AMD EPYC, Intel Xeon).", "HSE06 levels in VASP, 4 runs (98 to 102 atoms): 62 to 139 s each on 16 vCPUs (AMD EPYC, Intel Xeon).", "r²SCAN optical spectrum in VASP, 4 runs (98 to 102 atoms): 384 to 636 s each on 16 vCPUs (AMD EPYC).", "r²SCAN response to a field in VASP, 3 runs (98 to 102 atoms): 1,569 to 2,045 s each on 16 vCPUs (AMD EPYC, Intel Xeon).", "r²SCAN+rVV10 force constants in VASP, 3 runs (98 to 102 atoms): 372 to 532 s each on 16 vCPUs (AMD EPYC, Intel Xeon)."]}